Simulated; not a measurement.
{"formula": "CsGeB3O7", "space_group": "Pna2_1", "property": "relaxed structure and ground state", "method": {"name": "r²SCANh", "program": "dft", "in_general": "The crystal is relaxed with density functional theory in a plane-wave PAW code, using r²SCANh, a hybrid of r²SCAN with a tenth of exact exchange, with spin. DFT starts from a learned potential's guess (PET-MAD or PET-OMat) where that lies near the starting structure, and from the starting structure too where the guess goes far. A few collinear magnetic orders are tried wherever a moment survives, and the relaxation keeps the starting symmetry unless such an order lowers it. All this is at 0 K, for perfectly ordered crystals, without zero-point energy, spin–orbit coupling, a Hubbard U or long-range dispersion forces. Here r²SCAN relaxes each crystal first and searches its magnetic orders. r²SCANh then relaxes it again on a coarser k-mesh, and its energy is corrected to the usual mesh by the change that r²SCAN shows between the two. That leaves an error of about 2 meV per atom in an insulator, and up to 20 in a metal. Where both functionals give a crystal no moments and a gap of over 0.15 eV, and r²SCAN shows that the coarser mesh displaces its structure, that is corrected in the same way."}, "structure": {"cell": {"a": 9.562, "b": 9.844, "c": 7.006}, "sites": [["Cs", "4a", 0.0033, 0.1727, 0], ["Ge", "4a", 0.2277, 0.389, 0.4876], ["B", "4a", 0.0411, 0.7178, 0.9533], ["B", "4a", 0.152, 0.5641, 0.1917], ["B", "4a", 0.1732, 0.5091, 0.861], ["O", "4a", 0.0748, 0.6737, 0.1476], ["O", "4a", 0.0929, 0.6158, 0.8132], ["O", "4a", 0.1045, 0.8501, 0.915], ["O", "4a", 0.1094, 0.2631, 0.4314], ["O", "4a", 0.1861, 0.5452, 0.3796], ["O", "4a", 0.1996, 0.4766, 0.0518], ["O", "4a", 0.2354, 0.4227, 0.734]], "relaxed_in": "r²SCANh", "starting_structure": "a measured one from the Crystallography Open Database", "before_relaxation": {"space_group": "Pna2_1", "cell": {"a": 9.542, "b": 9.823, "c": 7.009}, "sites": [["Cs", "4a", 0.0035, 0.173, 0], ["Ge", "4a", 0.2301, 0.3904, 0.4883], ["B", "4a", 0.0394, 0.7178, 0.9548], ["B", "4a", 0.1524, 0.5646, 0.1914], ["B", "4a", 0.1749, 0.5109, 0.8611], ["O", "4a", 0.0742, 0.6744, 0.1482], ["O", "4a", 0.0919, 0.6163, 0.8131], ["O", "4a", 0.1014, 0.8522, 0.9145], ["O", "4a", 0.1125, 0.2635, 0.432], ["O", "4a", 0.1875, 0.5469, 0.3796], ["O", "4a", 0.2008, 0.4781, 0.0514], ["O", "4a", 0.2386, 0.4247, 0.7342]]}}, "values": {"volume_Å3_per_atom": 13.74, "density_g_per_cm3": 3.52, "formation_energy_eV_per_atom": -2.421, "band_gap_eV": 6.51, "least_direct_gap_eV": 6.51, "magnetic_order": "none"}, "measured": ["Measured at an unlisted temperature: a = 9.542 Å, b = 9.823 Å and c = 7.009 Å (Kong et al., Inorganic Chemistry, 2008; COD 4306484). The relaxed volume is 0.4% larger. In the measured cell, the relaxed fractional coordinates put every atom within 0.04 Å of its measured place."], "notes_on_the_results": {"notes": ["Relaxed CsGeB₃O₇: space group Pna2_1, 48 atoms in the primitive cell, 13.74 Å³ per atom, 3.52 g/cm³", "Neighbours: Cs has 12 O at 2.99 to 3.87 Å and 1 Ge at 3.80 Å [2 more O at 4.21 to 4.23 Å]. Ge has 4 O (1 at 1.72, 1 at 1.73 and 2 at 1.76 Å) [GeO₄ tetrahedron, angles 105 to 113°]. B1 has 4 O (3 at 1.46 and 1 at 1.49 Å). B2 and B3 have 3 O at 1.34 to 1.40 Å. O1 and O2 have 2 B at 1.34 to 1.49 Å (124 to 125° apart) and 1 Cs at 2.99 to 3.16 Å. O3 and O5 have 1 B at 1.37 to 1.46 Å, 1 Ge at 1.73 to 1.76 Å (B–O–Ge 122 to 126°) and 2 Cs at 3.09 to 3.42 Å. O4 has 1 B at 1.46 Å, 1 Ge at 1.72 Å (B–O–Ge 122°) and 1 Cs at 3.31 Å. O6 has 2 B at 1.38 and 1.40 Å (118° apart) and 2 Cs at 3.28 and 3.55 Å. O7 has 1 B at 1.37 Å, 1 Ge at 1.76 Å (B–O–Ge 138°) and 3 Cs (1 at 3.30, 1 at 3.80 and 1 at 3.87 Å). The shortest Cs–B distance is 3.38 Å.", "Formation energy: −2.421 eV per atom, from bcc Cs (space group Im-3m), Ge (space group Fd-3m), α-rhombohedral B (space group R-3m) and O₂ molecules.", "Magnetism: no moments.", "r²SCAN had relaxed the crystal to 13.80 Å³ per atom.", "Band gap (r²SCANh): 6.51 eV, direct, at Γ. On this structure r²SCAN's gap is 5.58 eV, and direct."]}, "run_times": {"this_calculation": ["The learned potential PET-MAD, first guess at the structure, which DFT may not use (48 atoms): 22 s on 4 vCPUs (AMD EPYC).", "r²SCAN single point, 3 runs (48 atoms): from 13 s (16 k-points, spin-polarised) to 95 s (72 k-points) on 16 vCPUs, summing to 2.3 min.", "r²SCAN single point (48 atoms, 8 k-points): 77 s on 4 vCPUs (Intel Xeon).", "r²SCAN relaxation (48 atoms, 16 k-points, 7 steps): 18 s on 16 vCPUs (AMD EPYC).", "r²SCANh relaxation (48 atoms, 8 k-points, 5 steps): 3.6 min on 16 vCPUs (Intel Xeon).", "r²SCAN single point with band energies, 2 runs (48 atoms, 16 k-points): 29 s (bands at 4 k-points) and 2.1 min (bands at 47 k-points) on 16 vCPUs (Intel Xeon).", "r²SCANh single point (48 atoms, 12 k-points): 30 s on 32 vCPUs (Intel Xeon).", "Together these used 2.7 vCPU-hours."]}}